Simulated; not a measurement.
{"formula": "Cu2MgSnTe4", "space_group": "I-4", "property": "point defect", "of": {"defect": "Cu on Mg's site"}, "method": {"name": "r²SCAN+rVV10 supercell at one k-point, searched from several starting structures in PBEsol, corrected for its size, and set against HSE06's band edges", "program": "VASP 6.6.1, with our DFT code for the band edges and the permittivity, and pydefect 0.10.1 for the correction"}, "notes": ["Where Cu has a partly filled d or f shell, its levels are less sure, since r²SCAN misplaces such a shell.", "Only the nearest neighbours are listed, so longer bonds may be left out.", "The remaining notes are on the crystal's structure and ground state.", "The ground state's two gaps alone don't show whether spin–orbit coupling has inverted the bands.", "r²SCAN+rVV10 puts Cu's and Ag's filled d levels too high, so such a compound's gap is typically 0.6 to 1.1 eV too narrow, and can close.", "With spin–orbit coupling a gap in r²SCAN+rVV10 is usually too narrow, unless the bands are inverted, so it needn't be nearer the real one than the gap without."], "caution": "Some of these results are doubtful; see the notes after them.", "structure": {"cell": {"a": 6.178, "c": 12.358}, "sites": [["Cu", "2a", 0, 0, 0], ["Cu", "2c", 0, 0.5, 0.25], ["Mg", "2b", 0, 0, 0.5], ["Sn", "2d", 0, 0.5, 0.75], ["Te", "8g", 0.2196, 0.2509, 0.1233]], "relaxed_in": "r²SCAN+rVV10", "starting_structure": "a calculated one from the Open Quantum Materials Database"}, "values": {"host_band_gap_eV": 0.71, "stable_charges": [0, -1], "transition_levels": [{"charges": "0/-1", "above_valence_band_eV": 0.05, "below_conduction_band_eV": 0.66, "kind": "shallow acceptor"}], "formation_energy_with_fermi_level_at_valence_band_top_eV": {"0": 0.31, "-1": 0.35}, "formation_energy_with_fermi_level_in_mid_gap_eV": 0.0, "growth_for_these_energies": {"favours_the_defect": "most", "chemical_potentials_from_elements_at_0_K_eV": {"Cu": 0.0, "Mg": -1.84}, "in_equilibrium_with": ["the phases into which the crystal would decompose, in its place", "solid MgTe from the Materials Project", "solid SnTe from the Materials Project", "solid Cu₅Sn₂Te₇ from the Materials Project"]}}, "ground_state": {"method": "r²SCAN+rVV10", "program": "our DFT code", "energy_above_hull_meV_per_atom": 30, "magnetic_order": "none"}, "notes_on_the_results": {"notes": ["Charges from +1 to −3 were calculated, in a supercell of 48 atoms whose images lie 11.6 Å apart. There, at one mean-value k-point, away from Γ, VASP relaxed 15 defect structures with PBEsol, and then, with r²SCAN+rVV10, the best at each charge that the defect held. A relaxation stops, often at its first step in the second functional, once it is predicted to gain under 4 meV more in the first or 8 meV in the second, and that gain is counted. One that runs out of steps may have up to 50 meV left. The size correction (after Kumagai and Oba) uses a static permittivity of 11.8 to 12.0 by axis, from our DFT code's perturbation theory with r²SCAN. That functional gives this crystal a direct gap of only 0.30 eV, so the permittivity is a rough one, from a coarse k-mesh that avoids the points of high symmetry.", "Aligned by the mean electrostatic potential, HSE06's valence-band top lies 0.41 eV below r²SCAN+rVV10's, and its conduction-band bottom 0.09 eV above r²SCAN+rVV10's, whose gap is 0.21 eV with the supercell's settings. These values leave out spin–orbit coupling, which narrows the ground state's gap by 0.15 eV. Unless it is said below, a deep level stays put while those edges move, so its depth changes by that edge's shift.", "The level (0/−1) is shallow: no deeper state of its hole was found by a search that began in PBEsol, and a hydrogen-like model with a calculated band mass of 0.49 free-electron masses binds it by roughly 0.047 eV.", "At a charge of −1, it has 4 Te at 2.58 Å, where Mg had 4 Te at 2.77 Å.", "These energies put the crystal 30 meV per atom above its competing phases of other formulas, so it is taken as level with them, which narrows the chemical potentials' range or fixes them.", "With the Fermi level at the valence-band top, the formation energy is 0.71 eV at a charge of +1. By these runs that charge is never stable, and in a larger cell the defect may not keep it.", "With the Fermi level less than 0.36 eV below the conduction-band bottom its energy is below zero, so it would form until it had pushed the Fermi level back."], "on_the_method": {"known_error": "This sort of defect wasn't checked systematically, but donors' levels deeper than 0.1 eV were 0.4 eV from measured ones on average, and anion vacancies' 0.6 eV; formation energies were 0.5 eV off for Schottky and Frenkel pairs, nearly all in halides, and a like calculation of neutral oxygen vacancies was 0.8 eV off."}}, "run_times": {"this_property": ["Our DFT code, r²SCAN single point, 2 runs (8 atoms): 8 s (36 k-points) and 13 s (144 k-points) on 4 vCPUs (AMD EPYC).", "Our DFT code, r²SCAN single point with band energies, 3 runs (8 atoms, 5×5×5 k-mesh): from 11 s (bands at 3 k-points) to 29 s (bands at 80 k-points) on 4 vCPUs (AMD EPYC), summing to 53 s.", "Our DFT code, HSE06 single point with band energies, 2 runs (8 atoms, 75 k-points): 70 s (bands at 3 k-points) and 91 s (bands at 2 k-points) on 16 vCPUs.", "Our DFT code, HSE06 single point (8 atoms, 75 k-points): 54 s on 16 vCPUs (Intel Xeon).", "Our DFT code, r²SCAN single point with band energies (8 atoms, 75 k-points, bands at 4 k-points): 14 s on 4 vCPUs (Intel Xeon).", "Our DFT code, r²SCAN DFPT permittivity and Born charges with their ground state (8 atoms, 32 k-points): 14 min on 4 vCPUs (Intel Xeon).", "Our DFT code, r²SCAN DFPT Γ-point phonons with their ground state (8 atoms, 32 k-points): 14 min on 16 vCPUs (Intel Xeon).", "pydefect, finite-size charge corrections, 16 runs: 2 to 3 s each on 4 vCPUs, summing to 34 s.", "Its runs, timed or not, include those on the perfect crystal, and any on an element, but not those behind its hull of competing phases."]}}